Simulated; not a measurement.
{"formula": "Sr3PbTe4", "space_group": "P4/mmm", "property": "band gap", "method": {"name": "HSE06, without phonons or spin–orbit coupling, but for the values that name the coupling", "program": "dft", "known_error": "In our tests on 56 compounds of Tl, Pb or Bi, HSE06 without spin–orbit coupling missed the measured gap by 0.5 eV on average, and was usually too wide."}, "notes": ["The change that spin–orbit coupling makes to the gap is from HSE06 made self-consistent with it.", "In our tests on 16 gaps under 4 eV, HSE06 with the coupling was 0.2 eV narrower than measured on average, and it can be 1 eV narrower in an ionic crystal."], "values": {"band_gap_eV": 1.83, "gap_type": "direct", "valence_top_at": "X", "conduction_bottom_at": "X", "least_direct_gap_eV": 1.83, "band_gap_with_spin_orbit_eV": 1.15, "least_direct_gap_with_spin_orbit_eV": 1.15}, "structure": {"cell": {"a": 4.681, "c": 13.278}, "sites": [["Sr", "1a", 0, 0, 0], ["Sr", "2h", 0.5, 0.5, 0.2517], ["Pb", "1b", 0, 0, 0.5], ["Te", "1c", 0.5, 0.5, 0], ["Te", "1d", 0.5, 0.5, 0.5], ["Te", "2g", 0, 0, 0.2523]], "relaxed_in": "r²SCAN+rVV10", "starting_structure": "a calculated one, made by putting other elements into a structure from the Materials Project or the Crystallography Open Database and relaxing it with the learned potential PET-OMat"}, "ground_state": {"method": "r²SCAN+rVV10", "program": "dft", "energy_above_hull_meV_per_atom": 8, "band_gap_eV": 1.66, "band_gap_with_spin_orbit_eV": 1.0, "magnetic_order": "none"}, "run_times": {"this_property": ["HSE06 single point with band energies (8 atoms, 36 k-points, bands at 5 k-points): 49 s on 16 vCPUs (AMD EPYC).", "HSE06 single point (8 atoms, 16 k-points): 17 s on 16 vCPUs (AMD EPYC).", "HSE06+SOC single point (8 atoms, 16 k-points): 26 s on 16 vCPUs (AMD EPYC).", "Together these used 25 vCPU-minutes."]}}